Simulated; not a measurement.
{"formula": "BaCd2As2", "space_group": "P-3m1", "property": "point defect", "of": {"defect": "In on Cd's site"}, "method": {"name": "r²SCAN+rVV10 supercell at one k-point, searched from several starting structures in PBEsol, corrected for its size, and set against HSE06's band edges", "program": "VASP 6.6.1, with our DFT code for the band edges and the permittivity, and pydefect 0.10.1 for the correction"}, "notes": ["Charges from +1 to −1 were calculated, in a supercell of 50 atoms whose images lie 11.0 Å apart. There, at one mean-value k-point, away from Γ, VASP relaxed ten defect structures with PBEsol, and then, with r²SCAN+rVV10, the best at each charge that the defect held. A relaxation stops, often at its first step in the second functional, once it is predicted to gain under 4 meV more in the first or 8 meV in the second, and that gain is counted. One that runs out of steps may have up to 50 meV left. The size correction (after Kumagai and Oba) uses a static permittivity of 19 to 23 by axis.", "Only the nearest neighbours are listed, so longer bonds may be left out."], "caution": "Some of these results are doubtful; see the notes after them.", "structure": {"cell": {"a": 4.521, "c": 7.688}, "sites": [["Ba", "1a", 0, 0, 0], ["Cd", "2d", "1/3", "2/3", 0.3708], ["As", "2d", "1/3", "2/3", 0.7367]], "relaxed_in": "r²SCAN+rVV10", "starting_structure": "a calculated one from the Materials Project"}, "values": {"host_band_gap_eV": 0.98, "stable_charges": [1, 0], "transition_levels": [{"charges": "+1/0", "above_valence_band_eV": 0.98, "below_conduction_band_eV": 0.01, "kind": "shallow donor"}], "formation_energy_with_fermi_level_at_valence_band_top_eV": {"+1": -0.32, "0": 0.66}, "formation_energy_with_fermi_level_in_mid_gap_eV": 0.17, "growth_for_these_energies": {"favours_the_defect": "most", "chemical_potentials_from_elements_at_0_K_eV": {"In": -0.03, "Cd": -0.02}, "in_equilibrium_with": ["solid BaIn₂As₂ (structure by analogy)"]}}, "ground_state": {"method": "r²SCAN+rVV10", "program": "our DFT code", "energy_above_hull_meV_per_atom": 0, "magnetic_order": "none"}, "notes_on_the_results": {"notes": ["Aligned by the mean electrostatic potential, HSE06's valence-band top lies 0.16 eV below r²SCAN+rVV10's, and its conduction-band bottom 0.15 eV above r²SCAN+rVV10's, whose gap is 0.68 eV with the supercell's settings. Unless it is said below, a deep level stays put while those edges move, so its depth changes by that edge's shift.", "The level (+1/0) is shallow: no deeper state of its electron was found by a search that began in PBEsol, and a hydrogen-like model with a calculated band mass of 0.12 free-electron masses binds it by under 0.01 eV.", "At a charge of +1, it has 4 As at 2.70 Å and 3 Cd at 3.35 Å, where Cd had 4 As at 2.74 to 2.81 Å and 3 Cd at 3.28 Å.", "At a charge of −1 the extra electrons spread widely from each of the search's usual starting structures that settled in PBEsol, whose conduction band lies too low. So four distorted starting structures were relaxed again at a k-point where that band lies 0.64 eV higher. None gave a settled structure with those electrons localised in the gap. A DX centre isn't ruled out.", "With the Fermi level less than 0.32 eV above the valence-band top its energy is below zero, so it would form until it had pushed the Fermi level back.", "The remaining notes are on the crystal's structure and ground state.", "Learned potentials relaxed some other structures of this formula and put them higher, and DFT didn't calculate them, so one may still be lower.", "At its size, the gap in r²SCAN+rVV10 is typically 20 to 40% too narrow, by our tests, and can be under half the real one."], "on_the_method": {"known_error": "Twenty donors' levels were 0.15 eV from measured ones on average, but the seven deeper than 0.1 eV were 0.4 off and the worst 1.4; formation energies were 0.5 eV off for Schottky and Frenkel pairs, nearly all in halides, and a like calculation of neutral oxygen vacancies was 0.8 eV off."}}, "run_times": {"this_property": ["Our DFT code, r²SCAN single point, 2 runs (5 atoms): 4 s (75 k-points) and 6 s (320 k-points) on 4 vCPUs (AMD EPYC).", "Our DFT code, r²SCAN single point with band energies, 5 runs (5 atoms, 196 k-points): from 5 s (bands at 6 k-points) to 11 s (bands at 118 k-points) on 4 vCPUs (AMD EPYC), summing to 35 s.", "Our DFT code, HSE06 single point with band energies (5 atoms, 144 k-points, bands at 1 k-point): 22 s on 16 vCPUs (AMD EPYC).", "Our DFT code, r²SCAN single point with band energies (5 atoms, 196 k-points, bands at 4 k-points): 13 s on 4 vCPUs (Intel Xeon).", "Our DFT code, r²SCAN DFPT Γ-point phonons, permittivity and Born charges with their ground state (5 atoms, 320 k-points, 845-point k-mesh for the density and further k-points of its own for the field's response): 42 s on 16 vCPUs (AMD EPYC).", "pydefect, finite-size charge corrections, 9 runs: 2 to 3 s each on 4 vCPUs (AMD EPYC), summing to 23 s.", "Its runs, timed or not, include those on the perfect crystal, and any on an element, but not those behind its hull of competing phases."]}}